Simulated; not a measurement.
{"formula": "GaAlSn", "space_group": "F-43m", "property": "Mössbauer parameters", "of": {"nucleus": "119Sn"}, "method": {"name": "r²SCAN", "program": "dft", "known_error": "In our tests its isomer shifts missed 27 measured ones by 0.12 mm/s on average, and its splittings were typically a quarter off, and too large for tin(II)."}, "notes": ["The parameters are for atoms at rest. Velocities are for the γ ray of 23.87 keV.", "The isomer shift is against CaSnO₃ or SnO₂, from the density at the nucleus by a straight line that is fitted to the measured shifts of 27 sites. How well it ranks similar crystals hasn't been tested.", "The values leave out spin–orbit coupling.", "The remaining notes are on the crystal's structure and ground state.", "r²SCAN puts grey tin, the reference for Sn, about 0.1 eV per atom too far below white tin, the metal (against the real difference in Mehl et al., arXiv:2010.07168). So a metal's formation energy can be about 0.1 eV too high for each Sn atom, as our fit to measured intermetallics also finds, with a wide scatter. That changes its energy above the hull only where elemental Sn is a competing phase."], "caution": "The crystal's structure or ground state is in some doubt; see the notes after the results.", "values": {"sites": {"Sn": {"isomer_shift_mm_per_s": 2.29, "quadrupole_splitting_mm_per_s": 0}}}, "structure": {"cell": {"a": 6.522}, "sites": [["Ga", "4a", 0, 0, 0], ["Al", "4c", 0.25, 0.25, 0.25], ["Sn", "4b", 0.5, 0.5, 0.5]], "relaxed_in": "r²SCAN", "starting_structure": "a calculated one from the Alexandria database"}, "ground_state": {"method": "r²SCAN", "program": "dft", "energy_above_hull_meV_per_atom": 139, "magnetic_order": "none"}, "notes_on_the_results": {"notes": ["By Löwdin's projections, Sn's valence shell holds 1.37 s and 2.44 p electrons. These counts move charge from anions to cations, so they compare only between sites with like neighbours, and to about 0.03 electron. In a few test crystals an s electron was worth about +3.6 mm/s of shift, and a p electron −0.4.", "The remaining notes are on the crystal's structure and ground state.", "The ground state's bands, in r²SCAN, touch or overlap only slightly, and that functional can close a real gap."]}, "run_times": {"this_property": ["r²SCAN single point with electric field gradients, 2 runs (3 atoms): 12 s (18×18×18 k-mesh) and 19 s (24×24×24 k-mesh) on 4 vCPUs (AMD EPYC).", "r²SCAN single point (3 atoms, 15×15×15 k-mesh): 8 s on 4 vCPUs (AMD EPYC).", "Together these used 2.6 vCPU-minutes."]}}